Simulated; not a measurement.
{"formula": "Bi2Mo2O9", "space_group": "P2_1/c", "property": "the electronic and static permittivities, Born charges and optical vibrations at Γ", "method": {"name": "the dielectric response, starting from the crystal as relaxed in BLYP", "program": "our DFT code", "run_in": "BLYP", "as_run": ["Our DFT code calculated the response to a field and the vibrations at Γ by perturbation theory in BLYP, for the relaxed crystal."], "by_quantity": ["birefringence: BLYP, of the electrons alone, at long wavelengths; in size", "refractive index: BLYP, of the electrons alone, at long wavelengths"], "in_general": "Perturbation theory gives the electronic permittivity and, except in most magnets, the Born charges. Where it can't take the ground state's functional, another stands in. Harmonic vibrations give the ions' part. Against measurements, r²SCAN's electronic permittivity was typically 5% off (HSE06's 2%), at worst 31% high or 66% low, and the top frequency 3%. Across 120 crystals, r²SCAN's static permittivity was typically 4% off below 20, and 21% above. Our DFT code gives the electrons' response and force constants. A repeat uses VASP. Our own scripts take slopes where runs give only forces or Berry phases, impose symmetry and sum rules, find the modes, and apply Gonze and Lee's formulas."}, "notes": ["Our DFT code calculated the response to a field and the vibrations at Γ by perturbation theory in BLYP, for the relaxed crystal."], "structure": {"cell": {"a": 12.242, "b": 11.177, "c": 17.422, "beta": 134.53}, "sites": [["Bi", "4e", 0.003, 0.1261, 0.2411], ["Bi", "4e", 0.3418, 0.6117, 0.2533], ["Bi", "4e", 0.3412, 0.6301, 0.6077], ["Bi", "4e", 0.3654, 0.1206, 0.6004], ["Mo", "4e", 0.0035, 0.6267, 0.9212], ["Mo", "4e", 0.0098, 0.628, 0.5921], ["Mo", "4e", 0.325, 0.622, 0.9186], ["Mo", "4e", 0.3401, 0.1317, 0.9232], ["O", "4e", 0.0726, 0.2457, 0.6733], ["O", "4e", 0.0712, 0.5091, 0.895], ["O", "4e", 0.0802, 0.0049, 0.9007], ["O", "4e", 0.0956, 0.7412, 0.694], ["O", "4e", 0.1366, 0.1995, 0.0308], ["O", "4e", 0.1506, 0.0631, 0.6], ["O", "4e", 0.1589, 0.5706, 0.6028], ["O", "4e", 0.1687, 0.6814, 0.0569], ["O", "4e", 0.2077, 0.5124, 0.8154], ["O", "4e", 0.2169, 0.2523, 0.8935], ["O", "4e", 0.2185, 0.7455, 0.9054], ["O", "4e", 0.2329, 0.0102, 0.8305], ["O", "4e", 0.4182, 0.55, 0.0432], ["O", "4e", 0.4427, 0.0775, 0.0586], ["O", "4e", 0.4557, 0.6788, 0.9111], ["O", "4e", 0.4617, 0.1795, 0.9084], ["O", "4e", 0.4601, 0.7379, 0.7548], ["O", "4e", 0.4753, 0.0129, 0.7478]], "relaxed_in": "BLYP", "starting_structure": "a measured one from the Crystallography Open Database"}, "values": {"electronic_permittivity": 4.93, "static_permittivity": 41.2, "refractive_index": 2.221, "birefringence": 0.03, "lowest_optical_vibration_at_Γ_in_cm⁻¹": 25, "highest_vibration_at_Γ_without_the_longitudinal_shift_in_cm⁻¹": 888, "highest_vibration_at_Γ_with_the_longitudinal_shift_in_cm⁻¹": 891}, "notes_on_the_results": {"notes": ["Electronic permittivity ε∞, with the ions held: 4.99 along b, and from 4.85 to 4.96 in the plane of a and c, with a mean of 4.93. Well below the gap and above the vibrations, the mean gives a refractive index of 2.221, and the birefringence is 0.030.", "Born charges in e, as means over directions, with their range over an element's sites: Bi +4.77 to +6.02, Mo +4.54 to +4.90, O −2.55 to −1.55.", "Static permittivity, with the ions free and the cell held: 44.2 along b, and from 35.1 to 44.4 in the plane of a and c, with a mean of 41.2. Of the 36.3 that the ions add to the mean, 3.35 comes from the vibration at 38 cm⁻¹ (kinetic energy 73% Bi, 13% Mo and 13% O), 3.25 from that at 50 cm⁻¹ (62% Bi, 22% Mo and 16% O) and 3.21 from that at 52 cm⁻¹ (62% Bi, 20% O and 18% Mo). The lowest vibration that adds 0.1 or more is at 27 cm⁻¹ (85% Bi), and adds 1.12. The polar vibrations' mean frequency, weighted by what each adds and taken over inverse squares, is 54 cm⁻¹.", "Optical vibrations at Γ, without the longitudinal shift, run from 25 to 888 cm⁻¹, and number 309. The lowest one's kinetic energy is 90% Bi, and the highest one's 87% O and 13% Mo. With the field that a long polar wave brings, the highest frequency in any direction is 891 cm⁻¹."]}, "run_times": {"this_calculation": ["Our DFT code, BLYP DFPT Γ-point phonons, permittivity and Born charges with their ground state (104 atoms, 12 k-points, further k-points of its own for the field's response): 60 min on 16 vCPUs (Intel Xeon)."]}}